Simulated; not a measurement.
{"formula": "Ca2MnRhO6", "space_group": "C2/m", "property": "orbital make-up of the electronic states", "method": {"name": "r²SCAN+U (U = 1.7 eV on Mn), with Löwdin's projections of the states", "program": "our DFT code", "known_error": "In our tests on eleven compounds of Cr to Ni, VASP's U, which acts on other orbitals than our DFT code's, gave the d states 1 to 9 points more of the valence edge, in one made the lowest empty state another band's, and moved the d states' centre up by up to 0.4 eV and the anion's p down by up to 0.6 in the five where those were compared, while another choice of orbitals often changes a share by 10 to 60% of itself."}, "notes": ["Our DFT code projects the states on free atoms' orbitals, made orthogonal by Löwdin's method, and our own script averages over energy, so counts and shares are approximate.", "A shell's centre is the mean energy of the middle 80% of its filled states, over all its element's atoms, and its marks are the means around their 10% and 90% points. Its count includes its share of the bonds, so a formally empty shell has one too.", "What a shell has below the lowest energy that is counted, as in the 2s bands of N, O and F, is left out, so its count can be short.", "Energies are from the Fermi level, and states are counted down to −12 eV. A shell may have gaps between its marks, so its centre is a mean and needn't be a level. Weight in a distant band can pull a mark far out, and the centre too.", "The U lowers the filled states of the shell that it acts on and raises the empty ones, so these figures depend on its size.", "Densities of states are of both spins, and are converged to about 5%, except beside narrow peaks and in dips. Those at the Fermi level are averaged over about 0.1 eV, so beside a steep edge they take in its tail.", "The rest of the states lies in shells that aren't named, such as most elements' outer s, or in no orbital, as between the atoms. Most metals' empty p shells aren't projected on, so their neighbours' counts and shares take in part of that weight.", "The empty d shell of Ca is projected on for the shares, and not for the counts.", "The d shell of Ca is wide enough to take in part of the neighbours' states, so its weight at the Fermi level can be too high.", "The remaining notes are on the crystal's structure and ground state.", "r²SCAN+U can choose the wrong magnetic order, or give one to a crystal that really has none."], "caution": "The crystal's structure or ground state is in some doubt; see the notes after the results.", "structure": {"cell": {"a": 9.292, "b": 5.331, "c": 5.415, "beta": 125.81}, "sites": [["Ca", "4i", 0.2504, 0, 0.7383], ["Mn", "2a", 0, 0, 0], ["Rh", "2d", 0, 0.5, 0.5], ["O", "4i", 0.2434, 0, 0.1512], ["O", "8j", 0.0519, 0.2451, 0.296]], "relaxed_in": "r²SCAN+U (U = 1.7 eV on Mn)", "starting_structure": "a calculated one from the Alexandria database"}, "values": {"filled_shells": {"Mn 3d": {"electrons_per_atom": 4.8, "centre_eV": -4.64, "lower_mark_eV": -6.5, "upper_mark_eV": -1.7}, "Rh 4d": {"electrons_per_atom": 7.0, "centre_eV": -3.57, "lower_mark_eV": -6.5, "upper_mark_eV": -0.3}, "O 2p": {"electrons_per_atom": 5.1, "centre_eV": -3.41, "lower_mark_eV": -6.1, "upper_mark_eV": -1.2}}, "states_at_the_fermi_level_per_eV_per_atom": 0.37, "mean_states_per_eV_per_atom_in_ranges_from_the_fermi_level": {"−1.5 to 0 eV": 0.41, "−0.3 to 0 eV": 0.34, "0 to 0.3 eV": 0.3, "0 to 1.5 eV": 0.16}, "shares_at_the_fermi_level_percent": {"Rh 4d": 48, "O 2p": 46, "Ca 3d": 2, "Mn 3d": 2, "the rest": 2}, "states_at_the_fermi_level_per_eV_per_atom_of_its_element": {"Ca 3d": 0.038, "Mn 3d": 0.059, "Rh 4d": 1.8, "O 2p": 0.28}}, "ground_state": {"method": "r²SCAN+U", "program": "our DFT code", "energy_above_hull_meV_per_atom": 61, "magnetic_order": "ferromagnetic"}, "notes_on_the_results": {"notes": ["Within 1.5 eV of the Fermi level the density of states, per eV and atom and averaged over about 0.1 eV, is highest (0.98) at the lower end of that range. Within 1.5 eV of the Fermi level it is lowest (0.050) at +0.45 eV.", "The remaining notes are on the crystal's structure and ground state.", "Another structure of this formula, one from OQMD in space group P2_1/m, lies 25 meV per atom below the crystal.", "The electrons with a U may settle in several states, and this is the lowest that a search found in this cell.", "The crystal comes out as a metal with its U, which suits insulators: a U favours moments, and an order of charges or orbitals that would open a gap can be missed.", "The ground state leaves out spin–orbit coupling, which is strong on Rh, and can change or remove the moments, and with them the order and any gap."]}, "run_times": {"this_property": ["Our DFT code, r²SCAN+U single point with density of states, 2 runs (10 atoms, 8×8×8 k-mesh, 15×15×15 k-mesh for the density of states, spin-polarised): 54 to 84 s each on 16 vCPUs (AMD EPYC).", "Of these, the runs added for the analysis of the shells (methods run: r²SCAN+U) used 22 vCPU-minutes.", "Of these, the runs added for the analysis of the Fermi level (methods run: r²SCAN+U) used 14 vCPU-minutes.", "A calculation may also rest on runs that weren't added for it."]}}